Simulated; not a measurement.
{"subject": "Si₃Ge with Te on 1.56% of the Ge sites (1.9×10²⁰ cm⁻³)", "series": ["Dopants on 1.56% of the Ge sites of Si₃Ge (1.9×10²⁰ cm⁻³)", "Te on Ge in Si₃Ge"], "host": {"name": "Si₃Ge", "space_group": "P-4m2", "conventional_vectors_ang": {"a": [0.0, -3.886, 0.0], "b": [3.886, 0.0, 0.0], "c": [0.0, 0.0, 5.493]}, "about": "Its lattice was relaxed beforehand in our DFT code, with r²SCAN. It's an ordered model of an alloy whose real crystals are usually disordered.", "conduction_edge_at": "M", "valence_edge_at": "Γ"}, "cell": {"about": "One neutral dopant in a periodic cell with the undoped lattice, so the dopants form an ordered array, all of them substitutional, with no pairs, clusters or compensating defects. It doesn't show whether so much can be dissolved, or how much of it would be active in a real sample. In particular, one neutral dopant can't form a negative DX centre by taking another's electron.", "formula": "Ge63Si192Te", "nearest_dopants_apart_ang": 19.0, "vectors_ang": [[0.0, 15.542, 10.985], [15.542, 0.0, -10.985], [0.0, 15.542, -10.985]]}, "structure": {"method": "r²SCAN in VASP 6.6.1 (our patched build), on a k-mesh of 3×3×3, through Γ, with our own optimiser. PBEsol first relaxed 6 starts with no symmetry in a cell of 64 atoms: the dopant on its site, with its neighbours moved out or in, with a bond broken in either of two ways, and shaken. r²SCAN then relaxed the lowest few there, each with the symmetry that it nearly had, and the best once more with no symmetry and a bond stretched. The lowest, and up to three others that might be lower at this concentration, were then relaxed in this cell. A form with less symmetry is taken only if it's lower by about 0.03 eV. In r²SCAN, a dopant whose valence differs from the replaced atom's began with a moment, and unless one is given lost it, or was lower without it. A hybrid's own relaxation, which wasn't run, might trap a carrier that this leaves free.", "known_error": "The search can miss a lower form for a dopant with two or more spare electrons. ", "site": "Ge site, beside 4 Si", "point_group": "-42m", "keeps_the_site's_symmetry": true, "dopant's_move_ang": 0.0, "bonds_ang": ["Si 2.669", "Si 2.669", "Si 2.669", "Si 2.669"], "the_replaced_atom's_bonds_ang": ["Si 2.396", "Si 2.396", "Si 2.396", "Si 2.396"], "atoms_near_the_dopant_ang": ["Te 0.000 0.000 0.000", "Si 0.000 2.159 1.569", "Si -2.159 0.000 -1.569", "Si 2.159 0.000 -1.569", "Si 0.000 -2.159 1.569", "Ge 0.000 3.930 -0.025", "Ge 3.930 0.000 0.025", "Ge 0.000 -3.930 -0.025", "Ge -3.931 0.000 0.025", "Si 1.986 1.951 2.786", "Si -1.951 -1.986 -2.786", "Si 1.951 -1.986 -2.786", "Si -1.951 1.986 -2.786", "Si 1.951 1.986 -2.786", "Si -1.986 -1.951 2.786", "Si 1.986 -1.951 2.786", "Si -1.986 1.951 2.786"]}, "lattice_strain": {"method": "r²SCAN in VASP 6.6.1 (our patched build): the doped cell's stress, less the undoped cell's and corrected for the plane waves' cutoff and the forces left on its atoms, over the host's stiffness. This is the strain that would free the cell, to first order, averaged over the dopant's orientations. It includes the free carriers' own effect. The bands below are at the undoped lattice, and the gap's further change is the undoped host's under this strain, in r²SCAN.", "known_error": "Against measured lattices, for 17 dopants in Si, Ge, diamond, GaAs, GaSb and two oxides, the median error in the strain over the dopants' density was 0.25 Å³, or 9%, with every sign right, which passed our check. In those oxides, Nb's in SrTiO₃ was 1% too large, and Sn's in In₂O₃ 37% too small. It has no layered host.", "mean_linear_strain_percent": 0.052, "by_axis_percent": {"across c": 0.007, "along c": 0.142}, "linear_strain_over_the_dopants'_density_ang3": 2.77, "gap's_further_change_eV": -0.004}, "bands": {"method": "Each method is a self-consistent run in VASP 6.6.1 (our patched build) on the structure above, with a Gaussian smearing of 0.08 eV and no spin–orbit coupling. Our own script unfolds its orbitals by projecting them on the host's Bloch states. A doped cell's band edge is where most of the weight of the host's edge state has gone, so the dopant's own states may lie in the gap beyond it. Where the dopant splits degenerate states, an edge or valley is the mean of those that fold onto one k-point of the cell. Changes are from the same cell with no dopant, and an edge's own shift is against the mean potential at the cores of the host's atoms beyond the dopant's neighbours. A share on an atom is that of the weight within all the atoms' spheres. Carriers count as free where over half of their orbital (or 35%, if that gives a whole number of them) lies on the host's few states nearest the edge, or nearly all on its nearest dozen, and the edge itself holds some. Two filled orbitals that share one such state evenly count as one. The plane waves reach 330 eV, with the PAW files Ge_GW, Si_GW and Te_GW.", "known_error": "Which of a dopant's carriers are bound, and its own levels, weren't checked against measurements, and one dopant in a cell can't be a mixture of charge states. Mo on 6.25% of In₂O₃'s In sites has no free electrons here in HSE06, though measured Mo-doped films have 2 to 5×10²⁰ cm⁻³. In our tests on F in ZnO and Al in Si, a cutoff of 620 eV with finer grids moved the meta-GGAs' change of gap, Fermi level and mass by at most 1%. For Al in 54 atoms of Si, a finer k-mesh moved HSE06's by 3%, 1% and under 1%. The array's shape matters. For 147 dopants in two shapes of cell, scaled to one concentration, r²SCAN's change of gap differed by a median of 0.012 eV (28% of it), and for one in ten by over 0.04 eV, or more than its own size.", "r²SCAN, a meta-GGA": {"k_mesh": "3×3×3, through Γ", "spin": "It was run without spin.", "outcome": "The dopant mixes so strongly with the host's conduction band that its electrons are neither clearly free nor clearly bound, so they are given no number, Fermi level or mass.", "undoped_gap_eV": 0.553, "conduction_edge": {"note": "It isn't well defined, since the dopant spreads its weight over levels that lie well apart.", "split_between": [{"shift_eV": -0.136, "weight_percent": 82}, {"shift_eV": 0.235, "weight_percent": 11}]}, "valence_edge": {"shift_eV": -0.017, "weight_kept_percent": 98, "on_the_dopant_percent": 0.4}, "gap_between_the_cell's_filled_and_empty_bands_at_the_k_points_run_eV": 0.071, "next_valleys": [{"band": "conduction", "at": "0.33 of the way from Γ to Z", "from_the_edge_when_undoped_eV": 0.189, "change_eV": null}]}, "TASK, a meta-GGA made for band gaps": {"k_mesh": "3×3×3, through Γ", "spin": "It was run without spin.", "outcome": "The dopant mixes so strongly with the host's conduction band that its electrons are neither clearly free nor clearly bound, so they are given no number, Fermi level or mass.", "undoped_gap_eV": 0.757, "conduction_edge": {"note": "It isn't well defined, since the dopant spreads its weight over levels that lie well apart.", "split_between": [{"shift_eV": -0.172, "weight_percent": 81}, {"shift_eV": 0.285, "weight_percent": 13}]}, "valence_edge": {"shift_eV": -0.019, "weight_kept_percent": 98, "on_the_dopant_percent": 0.4}, "gap_between_the_cell's_filled_and_empty_bands_at_the_k_points_run_eV": 0.149, "next_valleys": [{"band": "conduction", "at": "0.33 of the way from Γ to Z", "from_the_edge_when_undoped_eV": 0.254, "change_eV": null}]}, "LAK, a meta-GGA made for gaps and bonding": {"k_mesh": "3×3×3, through Γ", "spin": "It was run without spin.", "outcome": "The dopant mixes so strongly with the host's conduction band that its electrons are neither clearly free nor clearly bound, so they are given no number, Fermi level or mass.", "undoped_gap_eV": 0.929, "conduction_edge": {"note": "It isn't well defined, since the dopant spreads its weight over levels that lie well apart.", "split_between": [{"shift_eV": -0.162, "weight_percent": 76}, {"shift_eV": 0.21, "weight_percent": 17}]}, "valence_edge": {"shift_eV": -0.016, "weight_kept_percent": 98, "on_the_dopant_percent": 0.4}, "gap_between_the_cell's_filled_and_empty_bands_at_the_k_points_run_eV": 0.103, "next_valleys": [{"band": "conduction", "at": "0.33 of the way from Γ to Z", "from_the_edge_when_undoped_eV": 0.156, "change_eV": null}]}, "no_result": {"HSE06": "It wasn't run in this cell."}}, "run_times": ["PBEsol relaxation of a doped cell in VASP, 6 runs (64 atoms): 181 to 479 s each on 8 vCPUs (AMD EPYC, Intel Xeon).", "r²SCAN relaxation of a doped cell in VASP, 2 runs (64 atoms): 703 to 1,047 s each on 16 vCPUs (AMD EPYC).", "r²SCAN relaxation of a doped cell in VASP, 2 runs (64 to 256 atoms): 934 to 5,245 s each on 32 vCPUs (AMD EPYC, Intel Xeon).", "r²SCAN bands of the doped cell in VASP (256 atoms): 4,081 s on 32 vCPUs (Intel Xeon).", "r²SCAN bands of the undoped cell in VASP (256 atoms): 4,599 s on 32 vCPUs (AMD EPYC).", "r²SCAN bands of the undoped cell with carriers in a uniform background in VASP (256 atoms): 6,092 s on 32 vCPUs (AMD EPYC).", "TASK bands of the doped cell in VASP (256 atoms): 5,189 s on 32 vCPUs (Intel Xeon).", "TASK bands of the undoped cell in VASP (256 atoms): 5,570 s on 32 vCPUs (AMD EPYC).", "TASK bands of the undoped cell with carriers in a uniform background in VASP (256 atoms): 5,548 s on 32 vCPUs (Intel Xeon).", "LAK bands of the doped cell in VASP (256 atoms): 5,341 s on 32 vCPUs (Intel Xeon).", "LAK bands of the undoped cell in VASP (256 atoms): 4,526 s on 32 vCPUs (AMD EPYC).", "LAK bands of the undoped cell with carriers in a uniform background in VASP (256 atoms): 3,698 s on 32 vCPUs (Intel Xeon).", "r²SCAN stress of the doped cell in VASP (256 atoms): 4,774 s on 32 vCPUs (AMD EPYC).", "r²SCAN stress of the undoped cell in VASP (256 atoms): 7,650 s on 32 vCPUs (AMD EPYC)."]}